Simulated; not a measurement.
{"formula": "Rb2SbBr6", "space_group": "Fm-3m", "property": "plasma frequency and Fermi velocity", "method": {"name": "r²SCAN+rVV10", "program": "The DFT code and BoltzTraP2 26.3.1", "known_error": "In our tests on 28 metals, its plasma frequencies missed the measured ones by 13% in the median and were mostly too high, most of all in the magnets Fe and FeSn, at 1.7 and 2.6 times the measured."}, "notes": ["BoltzTraP2 interpolated the bands from 35 irreducible k-points. The sums over the Fermi surface are at 300 K, without spin–orbit coupling. The plasma frequency is Drude's, unscreened. All electrons are taken to have one mean free path λ, which isn't calculated. Correlations that make electrons heavier are left out."], "caution": "The crystal's structure or ground state is in some doubt; see the notes after the results.", "values": {"plasma_frequency_eV": 1.54, "rms_fermi_velocity_1e5_m_per_s": 2.96, "resistivity_times_mean_free_path_1e-16_ohm_m2": 62.9}, "structure": {"cell": {"a": 10.608}, "sites": [["Rb", "8c", 0.25, 0.25, 0.25], ["Sb", "4a", 0, 0, 0], ["Br", "24e", 0.2525, 0, 0]], "relaxed_in": "r²SCAN+rVV10", "starting_structure": "a measured one from the Crystallography Open Database"}, "ground_state": {"method": "r²SCAN+rVV10", "program": "dft", "energy_above_hull_meV_per_atom": 0, "magnetic_order": "none"}, "notes_on_the_results": {"notes": ["On their own k-mesh, these sums have 0.34 states per eV and atom at the Fermi level.", "The remaining notes are on the crystal's structure and ground state.", "The crystal's relaxation began in space group I4_1/amd with 36 atoms in the primitive cell, and ended within 0.03 Å of the higher symmetry of space group Fm-3m.", "By the formula's charges, its Sb has a partly filled s shell, so in the real crystal those ions may split into two valences and open a gap. In our tests BaBiO₃, SrBiO₃ and BiO₂ were metals with one Bi site, but had gaps in lower forms with two."]}, "run_times": {"this_property": ["r²SCAN+rVV10 single point with band energies, 2 runs (9 atoms, 6×6×6 k-mesh): 9 s (bands at 16 k-points) and 16 s (bands at 35 k-points) on 4 vCPUs (AMD EPYC).", "r²SCAN+rVV10 single point with band energies (9 atoms, 6×6×6 k-mesh, bands at 320 k-points): 18 s on 16 vCPUs (AMD EPYC).", "BoltzTraP2, band interpolation and Boltzmann transport, 2 runs (9 atoms, 1 band): 3 s (16 irreducible k-points) and 3 s (35 irreducible k-points) on 4 vCPUs (Intel Xeon).", "Together these used 6.9 vCPU-minutes."]}}